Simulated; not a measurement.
{"material": "Os(0001) on Pt₂Si(100) (ThH₂ structure)", "family": "metal films on silicides and a germanide", "design": {"metal": "Os(0001)", "substrate": "Pt2Si(100)"}, "interface": "Os(0001) on Pt₂Si(100) (ThH₂ structure)", "metal_structure": "hcp", "model": "A clean film on a clean face, at 0 K. It is strained to a common cell with at least six of its atoms to a layer, and never to a smaller one or a multiple of that, even where the two lattices match, so it usually meets the face at many different sites. The work of adhesion is the work to part them, or twice the metal's surface energy if that is less. The contact angle follows from it by the Young–Dupré equation.", "method": "r²SCAN+rVV10 with PAW at 450 eV, in the DFT code. The learned potential PET-MAD searched for the face's reconstruction and the film's placing, and DFT relaxed the lowest that it found, with the ceramic's lower half held and the film's outer layers rigid. There is no dipole correction. Each material's crystal and surface energy, and an insulator's band edges, were calculated once beforehand, and aren't among this design's timed runs.", "check_against_measurements": {"summary": "No measurement of wetting was found for these crystals, so the values are unchecked. On insulating oxides and halides, the same method's changes were 0.73 J/m² off, against 0.84 for predicting none.", "properties": {}}, "work_of_adhesion_J_per_m2": 4.13, "work_to_part_J_per_m2": 4.13, "work_to_part_before_sides_relax_J_per_m2": 4.39, "work_to_part_by_PET_MAD_J_per_m2": 3.36, "given_back_as_sides_relax_J_per_m2": {"film": 0.07, "ceramic": 0.19}, "contact_angle_degrees": 82, "metal_surface_energy_J_per_m2": 3.64, "ceramic_surface_energy_mean_of_both_faces_J_per_m2": 2.01, "first_layer_above_highest_ceramic_atom_angstrom": 2.12, "first_layer_to_nearest_ceramic_atom": {"Os–Pt": {"least_angstrom": 2.61, "mean_angstrom": 2.72, "film_atoms": 11, "film_atoms_near_the_least": 11, "near_means_within_angstrom": 0.35}, "Os–Si": {"least_angstrom": 2.52, "mean_angstrom": 2.97, "film_atoms": 11, "film_atoms_near_the_least": 7, "near_means_within_angstrom": 0.35}}, "in_the_top_angstrom_of_a_cell_of_the_bare_face": "1 Si and 2 Pt", "area_angstrom2": 70.0, "film_principal_strains": [0.0018, -0.0157], "angle_as_laid_between_film_shortest_in_plane_bond_and_face_shortest_repeat_degrees": 23.3, "k_mesh": [4, 3, 1], "crystals": ["Pt₂Si is indexed in I4/mmm, with a = 3.935 Å, c = 5.933 Å, as DFT relaxed it. It started from the Crystallography Open Database's entry 1539010, which PET-MAD relaxed first."], "structure_relaxed_by_PET_MAD": {"cell_angstrom": [[3.935, 5.933, 0.0], [-7.869, 5.933, 0.0], [0.0, 0.0, 27.751]], "elements": ["Pt", "Pt", "Pt", "Pt", "Pt", "Pt", "Si", "Si", "Si", "Pt", "Pt", "Pt", "Pt", "Pt", "Pt", "Si", "Si", "Si", "Pt", "Pt", "Pt", "Pt", "Pt", "Pt", "Si", "Si", "Si", "Pt", "Pt", "Pt", "Pt", "Pt", "Pt", "Si", "Si", "Si", "Pt", "Pt", "Pt", "Pt", "Pt", "Pt", "Si", "Si", "Si", "Os", "Os", "Os", "Os", "Os", "Os", "Os", "Os", "Os", "Os", "Os", "Os", "Os", "Os", "Os", "Os", "Os", "Os", "Os", "Os", "Os", "Os", "Os", "Os", "Os", "Os", "Os", "Os", "Os", "Os", "Os", "Os", "Os", "Os", "Os", "Os", "Os", "Os", "Os", "Os", "Os", "Os", "Os", "Os"], "positions_angstrom": [[-5.905, 4.548, 5.615], [1.964, 4.548, 5.615], [-1.97, 4.548, 5.615], [-1.97, 7.312, 5.616], [-5.905, 7.312, 5.616], [1.964, 7.312, 5.616], [-3.938, 5.931, 5.5], [3.931, 5.931, 5.5], [-0.003, 5.931, 5.5], [-3.936, 7.428, 7.544], [-0.002, 1.495, 7.544], [-0.002, 7.428, 7.544], [-3.936, 10.369, 7.544], [-0.002, 4.436, 7.544], [-3.936, 4.436, 7.544], [-1.969, 8.898, 7.466], [1.966, 2.966, 7.466], [-1.969, 2.966, 7.466], [-5.902, 4.45, 9.503], [1.967, 4.45, 9.503], [-1.967, 4.45, 9.503], [-1.967, 7.416, 9.503], [-5.902, 7.416, 9.503], [-1.967, 1.483, 9.503], [-3.935, 5.933, 9.503], [0.0, 0.0, 9.503], [-0.0, 5.933, 9.503], [-3.954, 7.386, 11.449], [0.025, 1.525, 11.51], [-0.023, 7.38, 11.49], [-3.893, 10.426, 11.499], [-0.01, 4.487, 11.525], [-3.955, 4.401, 11.434], [-1.999, 8.848, 11.465], [1.995, 3.032, 11.544], [-1.961, 2.963, 11.494], [-5.831, 4.178, 13.5], [2.046, 4.6, 13.467], [-2.072, 4.405, 13.484], [-2.069, 7.28, 13.463], [-5.838, 7.537, 13.486], [1.908, 7.525, 13.484], [-4.074, 5.835, 13.502], [4.079, 5.988, 13.544], [-0.033, 5.933, 13.646], [-4.635, 9.686, 15.788], [-4.983, 12.366, 15.744], [-7.513, 13.485, 15.734], [-10.002, 14.594, 15.811], [-2.888, 14.041, 15.83], [-5.33, 15.073, 15.791], [-7.872, 16.179, 15.649], [-2.503, 11.345, 15.78], [-3.223, 16.682, 15.8], [-5.694, 17.789, 15.805], [-8.166, 18.905, 15.696], [-3.087, 9.9, 17.905], [-3.46, 12.589, 17.909], [-5.963, 13.651, 17.897], [-8.446, 14.759, 17.895], [-1.299, 14.199, 17.897], [-3.823, 15.287, 17.942], [-6.319, 16.347, 17.9], [-8.791, 17.448, 17.861], [-5.591, 10.955, 17.901], [-8.097, 12.054, 17.9], [-6.666, 19.054, 17.916], [-4.645, 9.713, 20.095], [-5.003, 12.41, 20.095], [-7.507, 13.488, 20.095], [-10.011, 14.567, 20.095], [-2.857, 14.028, 20.095], [-5.361, 15.107, 20.095], [-7.864, 16.185, 20.095], [-2.499, 11.331, 20.095], [-3.214, 16.725, 20.095], [-5.718, 17.803, 20.095], [-8.222, 18.882, 20.095], [-3.095, 9.893, 22.251], [-3.453, 12.59, 22.251], [-5.957, 13.668, 22.251], [-8.461, 14.747, 22.251], [-1.307, 14.208, 22.251], [-3.811, 15.286, 22.251], [-6.314, 16.365, 22.251], [-8.818, 17.444, 22.251], [-5.599, 10.972, 22.251], [-8.103, 12.05, 22.251], [-6.672, 19.062, 22.251]]}, "structure_relaxed_by_DFT": {"cell_angstrom": [[3.935, 5.933, 0.0], [-7.869, 5.933, 0.0], [0.0, 0.0, 27.751]], "elements": ["Pt", "Pt", "Pt", "Pt", "Pt", "Pt", "Si", "Si", "Si", "Pt", "Pt", "Pt", "Pt", "Pt", "Pt", "Si", "Si", "Si", "Pt", "Pt", "Pt", "Pt", "Pt", "Pt", "Si", "Si", "Si", "Pt", "Pt", "Pt", "Pt", "Pt", "Pt", "Si", "Si", "Si", "Pt", "Pt", "Pt", "Pt", "Pt", "Pt", "Si", "Si", "Si", "Os", "Os", "Os", "Os", "Os", "Os", "Os", "Os", "Os", "Os", "Os", "Os", "Os", "Os", "Os", "Os", "Os", "Os", "Os", "Os", "Os", "Os", "Os", "Os", "Os", "Os", "Os", "Os", "Os", "Os", "Os", "Os", "Os", "Os", "Os", "Os", "Os", "Os", "Os", "Os", "Os", "Os", "Os", "Os"], "positions_angstrom": [[-5.905, 4.548, 5.615], [1.964, 4.548, 5.615], [-1.97, 4.548, 5.615], [-1.97, 7.312, 5.616], [-5.905, 7.312, 5.616], [1.964, 7.312, 5.616], [-3.938, 5.931, 5.5], [3.931, 5.931, 5.5], [-0.003, 5.931, 5.5], [-3.936, 7.428, 7.544], [-0.002, 1.495, 7.544], [-0.002, 7.428, 7.544], [-3.936, 10.369, 7.544], [-0.002, 4.436, 7.544], [-3.936, 4.436, 7.544], [-1.969, 8.898, 7.466], [1.966, 2.966, 7.466], [-1.969, 2.966, 7.466], [-5.902, 4.45, 9.503], [1.967, 4.45, 9.503], [-1.967, 4.45, 9.503], [-1.967, 7.416, 9.503], [-5.902, 7.416, 9.503], [-1.967, 1.483, 9.503], [-3.935, 5.933, 9.503], [0.0, 0.0, 9.503], [0.0, 5.933, 9.503], [-3.949, 7.378, 11.461], [0.026, 1.521, 11.501], [-0.012, 7.395, 11.491], [-3.898, 10.416, 11.493], [-0.008, 4.508, 11.522], [-3.951, 4.399, 11.438], [-1.997, 8.847, 11.44], [1.989, 3.03, 11.526], [-1.947, 2.975, 11.458], [-5.842, 4.194, 13.463], [2.042, 4.612, 13.431], [-2.049, 4.43, 13.456], [-2.042, 7.292, 13.445], [-5.861, 7.508, 13.449], [1.934, 7.546, 13.447], [-4.061, 5.836, 13.499], [4.072, 5.967, 13.521], [-0.018, 5.952, 13.626], [-4.667, 9.693, 15.761], [-5.007, 12.379, 15.733], [-7.518, 13.491, 15.703], [-10.027, 14.598, 15.762], [-2.88, 14.04, 15.8], [-5.365, 15.072, 15.76], [-7.887, 16.182, 15.641], [-2.53, 11.331, 15.757], [-3.221, 16.674, 15.768], [-5.716, 17.78, 15.781], [-8.206, 18.925, 15.688], [-3.105, 9.887, 17.87], [-3.479, 12.587, 17.871], [-5.983, 13.648, 17.862], [-8.482, 14.751, 17.844], [-1.322, 14.195, 17.862], [-3.85, 15.28, 17.886], [-6.334, 16.345, 17.864], [-8.822, 17.446, 17.834], [-5.612, 10.955, 17.87], [-8.124, 12.052, 17.856], [-6.682, 19.049, 17.871], [-4.667, 9.711, 20.014], [-5.025, 12.408, 20.014], [-7.529, 13.487, 20.014], [-10.033, 14.565, 20.014], [-2.879, 14.026, 20.014], [-5.383, 15.105, 20.014], [-7.886, 16.183, 20.014], [-2.521, 11.329, 20.014], [-3.237, 16.723, 20.014], [-5.74, 17.802, 20.014], [-8.244, 18.88, 20.014], [-3.117, 9.891, 22.169], [-3.475, 12.588, 22.169], [-5.979, 13.666, 22.169], [-8.483, 14.745, 22.169], [-1.329, 14.206, 22.169], [-3.833, 15.284, 22.169], [-6.336, 16.363, 22.169], [-8.84, 17.442, 22.169], [-5.621, 10.97, 22.169], [-8.125, 12.048, 22.169], [-6.694, 19.06, 22.169]]}, "notes_on_the_results": {"warnings": ["The ceramic itself would cleave for less than the work of adhesion, at 4.01 J/m²."]}, "run_times": ["search of a film's placings with PET-MAD (89 atoms): 58 s on 16 vCPUs (AMD EPYC).", "r²SCAN+rVV10 relaxation of a slab, 5 runs (44 to 89 atoms): 25 to 197 s each on 16 vCPUs (AMD EPYC)."]}